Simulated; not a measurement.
{"formula": "RbTlB2Br8", "space_group": "R-3", "property": "relaxed structure and formation energy", "method": {"name": "r²SCAN+rVV10", "program": "our DFT code"}, "notes": ["A learned potential took the relaxation's first steps, and DFT finished it. No distortion of lower symmetry was looked for, except any that an order of spins or orbitals brings, so the crystal may be unstable against one.", "The values with spin–orbit coupling rest on a further run, with no atom moved. All the others leave it out. In our tests on six compounds, our DFT code and VASP differed by 0.01 eV per atom on average in the coupling's effect on the formation energy.", "The hull is built from a list of measured and predicted phases of these elements, in the same method. Most of those were relaxed by a learned potential and then loosely by DFT, which in a few left the potential's cell as it was.", "Without spin–orbit coupling, which lowers free atoms of Tl, Pb, Bi and Po, the cohesive energy is too high.", "A label such as Br1 counts that element's sites, in the structure's order.", "Our list of phases has no other structure of this formula, so none was compared.", "Without spin–orbit coupling, the gap in r²SCAN+rVV10 of a halide of Tl or Pb is typically about 10% too narrow.", "With spin–orbit coupling a gap in r²SCAN+rVV10 is usually too narrow, so it needn't be nearer the real one than the gap without."], "structure": {"cell": {"a": 6.733, "c": 27.868}, "sites": [["Rb", "3a", 0, 0, 0], ["Tl", "3b", 0, 0, 0.5], ["B", "6c", 0, 0, 0.2384], ["Br", "6c", 0, 0, 0.1665], ["Br", "18f", 0.0167, 0.4403, 0.9305]], "relaxed_in": "r²SCAN+rVV10", "before_relaxation": {"source": "a calculated one from the Alexandria database", "space_group": "R-3", "cell": {"a": 6.933, "c": 29.643}, "sites": [["Rb", "3a", 0, 0, 0], ["Tl", "3b", 0, 0, 0.5], ["B", "6c", 0, 0, 0.2401], ["Br", "6c", 0, 0, 0.172], ["Br", "18f", 0.0237, 0.4422, 0.93]]}}, "values": {"formation_energy_eV_per_atom": -0.888, "energy_above_hull_meV_per_atom": 6, "cohesive_energy_eV_per_atom": 3.19, "band_gap_eV": 4.83, "gap_is_direct": false, "least_direct_gap_eV": 4.86, "density_g_per_cm3": 4.33, "volume_Å3_per_atom": 30.4, "magnetic_order": "none", "formation_energy_with_spin_orbit_eV_per_atom": -0.869, "band_gap_with_spin_orbit_eV": 4.19, "least_direct_gap_with_spin_orbit_eV": 4.25, "dimensions_of_bonding": 3, "is_polar": false, "nearest_neighbours_Å": {"B–Br": 2.0, "Tl–Br": 3.42, "Rb–Br": 3.5}, "neighbours": {"Rb": "6 Br at 3.50 Å [RbBr₆ octahedron; 6 more Br at 4.29 Å]", "Tl": "12 Br (6 at 3.42 and 6 at 3.89 Å)", "B": "4 Br (1 at 2.00 and 3 at 2.03 Å)", "Br1": "1 B at 2.00 Å and 3 Tl at 3.89 Å", "Br2": "1 B at 2.03 Å, 1 Tl at 3.42 Å and 1 Rb at 3.50 Å"}, "lowest_mixture_of_other_formulas": [{"formula": "RbBBr4", "space_group": "Pnma", "share_of_atoms": 0.5, "formation_energy_eV_per_atom": -1.079, "structure_is_by_analogy": true}, {"formula": "TlBBr4", "space_group": "P2_1/c", "share_of_atoms": 0.5, "formation_energy_eV_per_atom": -0.708, "structure_is_by_analogy": true}], "energy_above_that_mixture_meV_per_atom": 6}, "notes_on_the_results": {"notes": ["Through its 12 Br, Tl shares edges with 6 Tl and 6 B. Through its 4 Br, B shares edges with 3 Tl. That count leaves out Rb.", "The formation energy is relative to bcc Rb, hcp Tl, α-rhombohedral B and solid Br₂.", "The relaxed crystal is itself among the listed phases, one from Alexandria.", "No moments survive from a start with parallel spins.", "The band gap is indirect, from Γ to a point near k = (0, 0, 0.75). At their nearest, the two edges' k-points lie 0.17 Å⁻¹ apart. The least direct gap lies at a point near k = (0, 0, 0.5). Here k is in the reciprocal axes of the conventional cell."], "on_the_method": {"known_error": "On compounds with a large volume per atom in our tests, it missed measured formation enthalpies by 0.06 eV per atom and volumes by 1.7% on average. Its competing phases and elements may have used any of our builds. Put on one zero, their energies agreed within 0.13 meV per atom in nine of ten, but about one magnetic run in fifty ended in another state."}}, "run_times": {"relaxation_and_ground_state": ["The learned potential PET-MAD, first guess at the structure, which DFT may not use (12 atoms): 11 s on 4 vCPUs (AMD EPYC).", "Our DFT code, r²SCAN+rVV10 single point, 2 runs (12 atoms): 9 s (25 k-points) and 19 s (32 k-points, spin-polarised) on 4 vCPUs (Intel Xeon).", "Our DFT code, r²SCAN+rVV10 relaxation, 2 runs (12 atoms): 5 s (32 k-points, 7 steps) and 5 s (108 k-points, 2 steps) on 16 vCPUs (AMD EPYC).", "Our DFT code, r²SCAN+rVV10 single point with band energies (12 atoms, 32 k-points, bands at 51 k-points): 4 s on 16 vCPUs (AMD EPYC).", "Our DFT code, r²SCAN+rVV10 single point with band energies (12 atoms, 32 k-points, bands at 26 k-points): 19 s on 4 vCPUs (Intel Xeon).", "Our DFT code, r²SCAN+rVV10+SOC single point with band energies, 2 runs (12 atoms, 25 k-points): 5 s (bands at 10 k-points) and 6 s (with a search for the band edges over many further k-points) on 16 vCPUs (AMD EPYC).", "Together these used 11 vCPU-minutes."]}}